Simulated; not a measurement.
{"formula": "CaZn2N2", "space_group": "P-3m1", "property": "the gap and the moments in a hybrid functional", "method": {"name": "a hybrid functional, starting from the crystal as relaxed in r²SCAN", "program": "dft", "settings": {"hybrid": "B3LYP"}, "run_in": "B3LYP", "as_run": ["The DFT code calculated the crystal as relaxed in r²SCAN, with no atom moved, in B3LYP, which has 20% exact exchange at every range, with parameters fitted to molecules."], "in_general": "Bands and any moments are made self-consistent in the hybrid from the ground state's magnetic order, with atoms held and without spin–orbit coupling. The less a crystal screens, the more exact exchange it needs. In our tests against 125 nonmagnetic solids' measured gaps, HSE06 was mostly nearer where PBE0 gave under 5 eV, which averaged 0.5 too wide. PBE0 was nearer above. Beyond 6.5 eV both fell short. The DFT code gives the levels and the moments, and our own scripts find the band edges among them."}, "notes": ["The DFT code calculated the crystal as relaxed in r²SCAN, with no atom moved, in B3LYP, which has 20% exact exchange at every range, with parameters fitted to molecules."], "structure": {"cell": {"a": 3.44, "c": 5.977}, "sites": [["Ca", "1a", 0, 0, 0], ["Zn", "2d", "1/3", "2/3", 0.3617], ["N", "2d", "1/3", "2/3", 0.7387]], "relaxed_in": "r²SCAN", "starting_structure": "a calculated one from the Materials Project"}, "values": {"band_gap_by_B3LYP_in_eV": 2.33}, "notes_on_the_results": {"notes": ["Band gap (B3LYP): 2.33 eV, direct, at Γ. r²SCAN's own gap is 1.13 eV, and direct."]}, "run_times": {"this_calculation": ["B3LYP single point (5 atoms, 288 k-points): 5 s on 16 vCPUs (AMD EPYC)."]}}